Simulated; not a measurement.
{"formula": "Sc5HfAu6", "space_group": "Immm", "property": "optical response and colour of a metal", "method": {"name": "r²SCAN", "program": "dft", "known_error": "In our tests on 21 metals, its reflectance near 633 nm missed the measured one by 4 percentage points in the median, but by 19 to 28 in copper, TiN and AuAl₂, and in an earlier test by 38 in VN."}, "notes": ["The spectrum is that of independent particles, without local fields or spin–orbit coupling. The free electrons' damping isn't calculated, but taken as 0.1 eV. The transitions between bands are smeared by 0.1 eV, and their lifetimes, which would smooth peaks and dips, are left out.", "A reflectance is a flat surface's at normal incidence, and the colour is that of its mirror reflection in daylight. They and ε are means over polarisations. The film is free-standing and has that mean ε, and the sunlight is AM1.5G. The sphere is far smaller than the wavelength, and a value for a range is a mean over photon energy. The dip is the lowest clear local minimum from 390 to 750 nm, and its place is only rough.", "r²SCAN puts the filled d bands of Au too high, so any transitions from them begin too low, in a true metal by some tenths of an eV.", "The lowest plasmon is taken as the first energy at which ε₁ rises through zero with an ε₂ under 2, or under 5 if that zero is sharp. The strongest peak of energy loss can lie far higher. Over 8 eV ε₁ often grazes zero, so the plasmon can be many eV wide, and another zero could have counted. Its energy hasn't been tested against measurement."], "values": {"unscreened_plasma_energy_of_free_electrons_eV": 4.29, "least_unscreened_plasma_energy_over_polarisations_eV": 3.46, "polarisation_of_plasmon_and_onset": "along c", "lowest_plasmon_eV": 12.16, "interband_onset_eV": null, "reflectance_percent": {"450 nm": 30, "550 nm": 33, "633 nm": 45, "650 nm": 46}, "permittivity_at_633_nm": {"ε1": -2.1, "ε2": 7.9}, "dip_in_reflectance": {"wavelength_nm": 500, "reflectance_percent": 28}, "interband_ε2": {"0.5 eV": 71, "0.75 eV": 34, "1 eV": 18, "1.25 eV": 10, "1.5 eV": 8.4, "2 eV": 7.5, "3 eV": 8.3, "5 eV": 7.8}, "plasmonic_quality_−ε1/ε2_at_633_nm": 0.27, "colour_CIELAB": {"L*": 66, "a*": 11, "b*": 7, "C*": 13}, "sunlight_absorbed_by_an_opaque_piece_percent": 44, "daylight_through_a_10_nm_film_percent": 53, "width_of_hyperbolic_range_eV": 0.0, "absorption_of_a_small_sphere_in_water_um2_per_um3": {"400 to 700 nm": 23, "700 to 1350 nm": 9.7}, "mean_interband_ε2_from_800_to_2500_nm": 24}, "structure": {"cell": {"a": 4.782, "b": 6.852, "c": 14.255}, "sites": [["Sc", "2a", 0, 0, 0], ["Sc", "4i", 0, 0, 0.3256], ["Sc", "4j", 0.5, 0, 0.1609], ["Hf", "2d", 0.5, 0, 0.5], ["Au", "4h", 0, 0.2282, 0.5], ["Au", "8l", 0, 0.2659, 0.1654]], "relaxed_in": "r²SCAN", "starting_structure": "a calculated one from the Alexandria database"}, "ground_state": {"method": "r²SCAN", "program": "dft", "energy_above_hull_meV_per_atom": 29, "magnetic_order": "none"}, "notes_on_the_results": {"notes": ["The free electrons' plasma energy is 4.29 eV (4.6 along a, 3.5 along b and 4.7 along c). The plasmon is given for light polarised along c, where the crystal conducts best. That polarisation's ε₁ first rises through zero at 2.23 eV, but with an ε₂ of 6.3 that is too damped to count as a plasmon. The lowest zero that is sharp, or has little loss, is the plasmon at 12.16 eV.", "Up to 8 eV, the mean ε₂ of the transitions between bands has a local peak of 14 at 5.7 eV. For light polarised along c, the ε₂ of the transitions between bands is already over 1 at 0.3 eV, the lowest energy that is looked at, so no onset is given. A clear window, in which it stays under 1 just above the plasmon, is looked for only where the plasmon lies under 5 eV.", "At 633 nm, depending on the polarisation, it reflects 44% along a, 46% along b and 44% along c, a contrast of 2 points.", "Between 0.5 and 5 eV, a small sphere of it in water absorbs with its most prominent peak at 2.16 eV, where its cross-section for each volume is 29 μm² per μm³ and ε is −0.68 + 6.5i. By 5 eV that cross-section has risen further, to 36. The sphere's plasmon needs ε₁ near −3.5 and a small ε₂."]}, "run_times": {"this_property": ["r²SCAN single point with independent-particle optics (12 atoms, 243 k-points, 197 bands, k·p interpolation between the k-points): 3.8 min on 4 vCPUs (AMD EPYC)."]}}